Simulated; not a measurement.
{"formula": "La8NiRh5", "space_group": "I-4", "property": "plasma frequency and Fermi velocity", "method": {"name": "r²SCAN", "program": "The DFT code and BoltzTraP2 26.3.1", "known_error": "In our tests on 28 metals, its plasma frequencies missed the measured ones by 13% in the median and were mostly too high, most of all in the magnets Fe and FeSn, at 1.7 and 2.6 times the measured."}, "notes": ["BoltzTraP2 interpolated the bands from 657 irreducible k-points. The sums over the Fermi surface are at 300 K, without spin–orbit coupling. The plasma frequency is Drude's, unscreened. All electrons are taken to have one mean free path λ, which isn't calculated. Correlations that make electrons heavier are left out."], "structure": {"cell": {"a": 8.971, "c": 8.99}, "sites": [["La", "8g", 0.0533, 0.1973, 0.3229], ["La", "8g", 0.0544, 0.3031, 0.9279], ["Ni", "2a", 0, 0, 0], ["Rh", "2c", 0, 0.5, 0.25], ["Rh", "8g", 0.1284, 0.2524, 0.6243]], "relaxed_in": "r²SCAN", "starting_structure": "a calculated one from the Alexandria database"}, "values": {"plasma_frequency_eV": 2.34, "rms_fermi_velocity_1e5_m_per_s": 3.05, "resistivity_times_mean_free_path_1e-16_ohm_m2": 29.3, "lowest_plasma_frequency_eV": 2.22, "highest_plasma_frequency_eV": 2.4, "resistivity_times_mean_free_path_along_best_axis_1e-16_ohm_m2": 28.1, "resistivity_times_mean_free_path_along_worst_axis_1e-16_ohm_m2": 32.2}, "ground_state": {"method": "r²SCAN", "program": "dft", "energy_above_hull_meV_per_atom": 1, "magnetic_order": "none"}, "notes_on_the_results": {"notes": ["The plasma frequency is 2.40 eV in the ab plane and 2.22 along c, with a root mean square of 2.34. On their own k-mesh, these sums have 0.59 states per eV and atom at the Fermi level.", "The resistivity times λ is 28.1 × 10⁻¹⁶ Ω m² in the ab plane and 32.2 along c, with a harmonic mean of 29.3."]}, "run_times": {"this_property": ["r²SCAN single point with band energies, 7 runs (14 atoms, 108 k-points): from 18 s (bands at 36 k-points) to 1.9 min (bands at 657 k-points) on 16 vCPUs (AMD EPYC), summing to 8.2 min.", "BoltzTraP2, band interpolation and Boltzmann transport, 4 runs (14 atoms): from 3 s (6 bands, 36 irreducible k-points) to 7 s (7 bands, 657 irreducible k-points) on 4 vCPUs (AMD EPYC), summing to 18 s.", "Together these used 2.2 vCPU-hours."]}}